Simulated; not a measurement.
{"formula": "Ra4AsI5", "space_group": "Immm", "property": "relaxed structure and formation energy", "method": {"name": "r²SCAN+rVV10", "program": "our DFT code", "known_error": "On compounds with a large volume per atom in our tests, it missed measured formation enthalpies by 0.06 eV per atom and volumes by 1.7% on average."}, "notes": ["A learned potential took the relaxation's first steps, and DFT finished it. No distortion of lower symmetry was looked for, except any that an order of spins or orbitals brings, so the crystal may be unstable against one.", "The values with spin–orbit coupling rest on a further run, with no atom moved. All the others leave it out. In our tests on six compounds, our DFT code and VASP differed by 0.01 eV per atom on average in the coupling's effect on the formation energy.", "The hull is built from a list of measured and predicted phases of these elements, in the same method. Most of those were relaxed by a learned potential and then loosely by DFT, which in a few left the potential's cell as it was.", "A label such as Ra1 counts that element's sites, in the structure's order.", "The formation energy is relative to bcc Ra, grey As and solid I₂.", "Nearly all the compounds of Ra from which the hull is built are copies of like elements' compounds, so a missing competing phase is likelier than usual.", "Radium has no stable isotope, so this crystal is radioactive.", "The gap of a halide in r²SCAN+rVV10 is typically 25 to 35% too narrow, by our tests."], "caution": "Some of these results are doubtful; see the notes after them.", "values": {"formation_energy_eV_per_atom": -1.82, "energy_above_hull_meV_per_atom": 68, "cohesive_energy_eV_per_atom": 3.52, "band_gap_eV": 1.57, "gap_is_direct": false, "least_direct_gap_eV": 1.69, "density_g_per_cm3": 5.43, "volume_Å3_per_atom": 49.34, "magnetic_order": "none", "formation_energy_with_spin_orbit_eV_per_atom": -1.808, "band_gap_with_spin_orbit_eV": 1.56, "least_direct_gap_with_spin_orbit_eV": 1.66, "dimensions_of_bonding": 3, "is_polar": false, "nearest_neighbours_Å": {"Ra–As": 3.4, "Ra–I": 3.5}, "neighbours": {"Ra1": "2 As at 3.40 Å and 4 I (2 at 3.50 and 2 at 3.60 Å) [RaAs₂I₄ octahedron, angles 85 to 99°]", "Ra2": "1 As at 3.50 Å and 6 I (4 at 3.60 and 2 at 3.84 Å)", "As": "6 Ra (4 at 3.40 and 2 at 3.50 Å)", "I1": "4 Ra at 3.60 Å", "I2": "4 Ra (1 at 3.50, 2 at 3.60 and 1 at 3.84 Å)"}, "lowest_mixture_of_other_formulas": [{"formula": "RaI2", "space_group": "Pnma", "share_of_atoms": 0.6, "formation_energy_eV_per_atom": -2.064, "structure_is_by_analogy": true}, {"formula": "Ra2AsI", "space_group": "R-3m", "share_of_atoms": 0.4, "formation_energy_eV_per_atom": -1.624, "structure_is_by_analogy": true}], "energy_above_that_mixture_meV_per_atom": 68}, "structure": {"cell": {"a": 5.172, "b": 9.42, "c": 20.255}, "sites": [["Ra", "4g", 0, 0.2664, 0], ["Ra", "4i", 0, 0, 0.3274], ["As", "2c", 0.5, 0.5, 0], ["I", "2b", 0, 0.5, 0.5], ["I", "8l", 0, 0.2347, 0.1724]], "relaxed_in": "r²SCAN+rVV10", "before_relaxation": {"source": "a guess, made by putting other elements into another crystal's structure, with its cell estimated from like compounds, by learned potentials and a fit to DFT's volumes", "space_group": "C2/m", "cell": {"a": 22.303, "b": 5.158, "c": 9.888, "beta": 106.52}, "sites": [["Ra", "4i", 0.1582, 0, 0.0927], ["Ra", "4i", 0.4968, 0, 0.7704], ["As", "2a", 0, 0, 0], ["I", "2c", 0, 0, 0.5], ["I", "4i", 0.3298, 0, 0.655], ["I", "4i", 0.3324, 0, 0.1564]]}}, "notes_on_the_results": {"notes": ["The crystal's relaxation moved far from the starting structure.", "The crystal's relaxation began in space group C2/m with 10 atoms in the primitive cell, and ended within 0.03 Å of the higher symmetry of space group Immm.", "Through its 2 As and 4 I, Ra1 shares edges with 8 Ra, and corners with 6 Ra (Ra–As/I–Ra 150 to 180°). Through its 1 As and 6 I, Ra2 shares edges with 10 Ra, and corners with 3 Ra.", "No other structure of this formula was found to lie lower.", "No moments survive from a start with parallel spins.", "The band gap is indirect, from the zone-boundary point k = (0.5, 0, 0.5) to Γ. The least direct gap lies at the zone-boundary point k = (0.5, 0, 0.5). Here k is in the reciprocal axes of the conventional cell."]}, "run_times": {"relaxation_and_ground_state": ["The learned potential PET-MAD, first guess at the structure, which DFT may not use (10 atoms): 15 s on 4 vCPUs (AMD EPYC).", "Our DFT code, r²SCAN+rVV10 single point, 2 runs (10 atoms): 65 s (15 k-points) and 2.7 min (20 k-points, spin-polarised) on 4 vCPUs (Intel Xeon).", "Our DFT code, r²SCAN+rVV10 relaxation, 3 runs (10 atoms): from 43 s (24 k-points, 3 steps) to 91 s (20 k-points, 14 steps) on 16 vCPUs, summing to 3.3 min.", "Our DFT code, r²SCAN+rVV10 single point with band energies, 3 runs (10 atoms, 24 k-points): from 20 s (bands at 35 k-points) to 40 s (bands at 74 k-points) on 16 vCPUs (Intel Xeon), summing to 88 s.", "Our DFT code, r²SCAN+rVV10+SOC single point with band energies (10 atoms, 15 k-points, bands at 10 k-points): 47 s on 16 vCPUs (AMD EPYC).", "Together these used 1.7 vCPU-hours."]}}